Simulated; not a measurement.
{"property": "hyperfine couplings of a paramagnetic defect, as ESR and ENDOR would see them", "host": "β-Ga₂O₃", "formula": "Ga2O3", "defect": "N on a site of O next to a vacancy of Ga", "symbol": "N_O–v_Ga", "charge": -1, "spin_S": "1/2", "lies_on": "site 1 of Ga's 2 kinds (4 O at a mean 1.84 Å in the crystal) and site 3 of O's 3 kinds (3 Ga at a mean 1.87 Å in the crystal)", "method": "Every coupling is calculated by DFT, and not measured, in the plane-wave PAW program VASP 6.6.1 (a patched build), with the tensors as in Szász, Hornos, Marsman and Gali (Phys. Rev. B 88, 075202). Each is under its method's name: the screened hybrid HSE06; DD-PBE0, an unscreened hybrid with a share of 1/ε∞ = 0.265 of exact exchange (with ε∞ from r²SCAN in our DFT code); the meta-GGA r²SCAN; or the GGA PBEsol. With less exact exchange a trapped carrier tends to spread further. The cell has 170 sites, on r²SCAN's lattice from our DFT code, with the Γ point alone, a cutoff of 405 eV and the PAW files Ga_d_GW, N and O. The starting structure and the spin came from an earlier search over sites, shapes and spins, in r²SCAN and HSE06 in our DFT code. HSE06 relaxed it at that spin, aiming at forces under 0.05 eV/Å. Each method was then made self-consistent at that one structure and spin, from HSE06's orbitals. The contact term includes VASP's perturbative term for the core's polarisation at N and O, which VASP finds with a GGA's potential in every method. It leaves out the frozen core's polarisation at Ga. The calculation is scalar-relativistic, with no spin–orbit coupling, and so has no g shift and no orbital term. It has no vibrations either. Nuclear spins, moments and abundances are from EasySpin's table, after Stone (IAEA INDC(NDS)-0658 and 0650).", "lab_check": "For nuclei other than transition-metal guests' own, the method passed its check against 73 measured couplings of 45 centres: HSE06's median error in a coupling's size was 7%, with 65 within 30%. DD-PBE0's was 7%, r²SCAN's 10% and PBEsol's 19%. HSE06's median error in 16 measured quadrupole couplings' sizes was 8%, and 58 of 71 centres had the point group of their source's model. Signs weren't checked, and many of the measured values were read from abstracts or from others' tables. Another 8 measured centres have no finished calculation.", "known_error": "In tests in HSE06 on a few centres, the largest coupling of the atom with the most spin changed by up to 7% in a cell twice as large (5 centres, in SiC, AlN, Si₃N₄ and HfO₂), by up to 3% with a higher cutoff and finer grids (9 centres), and by under 1% when relaxed further (10). In the first two of those tests, weaker couplings changed by up to 11% and 6%. All of those were at the Γ point. For five more centres in smaller cells of InGaZnO₄, In₂O₃ and ZnO, three of them at a mean-value point, the higher cutoff and finer grids changed none by over 4%. In narrower gaps the spin reaches further, and the errors are larger: for Se⁺ in Si, in PBEsol, 512 sites on a mesh changed the nearest Si's coupling by about 20%, and a weaker one by over a factor of two. Each PAW file was tested on a few small radicals or free ions, against all-electron X2C in PySCF in the same functional, with the coupling's operator by our own code. Each isotope below has VASP's error in a for the worst test with s-like spin, and for the worst with pure p or d spin, whose a comes from polarisation alone, where there was such a test. Those errors are percentages of the all-electron HSE06 value, and a positive one lies on the side away from zero. With p or d spin, much of r²SCAN's and PBEsol's difference from HSE06 in a is this error in the core's treatment, so b and the atoms' spins compare the functionals more fairly. The field gradients weren't tested in that way. Quadrupole couplings of B, Zn, Ga, Ge and In may be somewhat off. Searching 61 defects again, with three times the random moves, found a lower state at 7 of their 183 stable charges (4%).", "definitions": "Couplings are for H = S·A·I, with the state's whole spin S, and include the sign of the isotope's magnetic moment. The isotropic part a is the contact term. The axial part b is half of the dipolar principal value of largest size, so an axial tensor has a + 2b along its axis and a − b across it. At g = 2, 28.0 MHz splits a line by 1 mT. Vzz is the electric field gradient's principal value of largest size, and η is |Vxx − Vyy|/|Vzz|. In the methods other than HSE06, b and Vzz are from the principal values whose axes lie nearest to HSE06's. An atom's spin is the net spin, in electrons, of all the space that is nearer to it than to any other atom, so a vacancy's is shared among its neighbours. The parts by angular momentum are those within its PAW sphere, which misses much of a diffuse orbital and can take in some of a neighbour's. Places are in Å from the defect's middle. They and the axes are in the Cartesian frame of the primitive cell below. A small v is a vacancy.", "notes": ["In the search this charge was never the lowest, at any Fermi level in the gap, so it would be seen only out of equilibrium, as after light or irradiation."], "structure_in_HSE06": {"in_words": "One Ga lies between the sites, with 5 O at 1.92 to 2.01 Å and 1 N at 2.12 Å. One N lies 0.90 Å from a 3-fold site of O, with 1 O at 1.34 Å and 2 Ga at 1.93 to 2.12 Å. A 4-fold site of Ga is empty, 1.67 Å from the Ga and 1.14 Å from the N. A 4-fold site of Ga is empty, 1.97 Å from the Ga and 3.85 Å from the N. The two empty sites are 3.62 Å apart. Those two atoms are 2.12 Å apart. Of the host's other atoms, these have drawn apart: Ga–O from 2.01 to 2.67 Å. A host's atom between the sites, with an empty site beside it, has sometimes just swung aside, with its bonds whole.", "atoms_as_element_x_y_z_spin": ["Ga 0.18 -0.34 -0.33 0.00", "N -0.85 0.82 1.11 0.67", "O -1.81 0.25 1.85 0.25", "O 0.58 -1.72 -1.72 0.00", "O 0.03 -1.78 1.00 0.00", "O 0.50 1.22 -1.55 0.00", "O 1.97 -0.19 0.35 0.00", "Ga -1.20 2.68 0.73 0.00", "O -1.58 -0.31 -1.14 0.02", "O 3.17 -0.22 -2.98 0.00"]}, "spin_on_all_atoms_by_element": {"HSE06": {"Ga": 0.02, "N": 0.67, "O": 0.31}, "DD-PBE0": {"Ga": 0.02, "N": 0.67, "O": 0.31}, "r²SCAN": {"Ga": 0.02, "N": 0.66, "O": 0.32}, "PBEsol": {"Ga": 0.04, "N": 0.6, "O": 0.36}}, "isotopes": {"¹⁴N": {"I": "1", "γ/2π_MHz/T": 3.078, "Q_barn": 0.02044, "natural_abundance_percent": 99.632, "tests_on_radicals": {"with s-like spin": {"all_electron_a_in_HSE06_MHz": 127, "VASP's_error_percent": {"HSE06": 2, "r²SCAN": 13, "PBEsol": 5}}, "with pure p spin": {"all_electron_a_in_HSE06_MHz": 26.2, "VASP's_error_percent": {"HSE06": 6, "r²SCAN": 67, "PBEsol": 22}}, "VASP's_error_in_b_in_HSE06_percent": 3}}, "⁶⁹Ga": {"I": "3/2", "γ/2π_MHz/T": 10.248, "Q_barn": 0.171, "natural_abundance_percent": 60.108, "tests_on_radicals": {"with s-like spin": {"all_electron_a_in_HSE06_MHz": 1783, "VASP's_error_percent": {"HSE06": -1, "r²SCAN": -3, "PBEsol": 0}}, "with pure p spin": {"all_electron_a_in_HSE06_MHz": -310, "VASP's_error_percent": {"HSE06": 22, "r²SCAN": 31, "PBEsol": 5}}, "VASP's_error_in_b_in_HSE06_percent": -2}}, "¹⁷O": {"I": "5/2", "γ/2π_MHz/T": -5.774, "Q_barn": -0.0256, "natural_abundance_percent": 0.038, "tests_on_radicals": {"with s-like spin": {"all_electron_a_in_HSE06_MHz": -275, "VASP's_error_percent": {"HSE06": 3, "r²SCAN": 15, "PBEsol": 6}}, "with pure p spin": {"all_electron_a_in_HSE06_MHz": -58.8, "VASP's_error_percent": {"HSE06": 5, "r²SCAN": 69, "PBEsol": 19}}, "VASP's_error_in_b_in_HSE06_percent": 2}}}, "about_the_shells": "No symmetry was imposed on the runs. The approximate point group has those of the crystal's operations that keep the nearby atoms within 0.07 Å (0.2 Å in a flexible network, if its bonds match), and the main spins and their couplings within 15%, in HSE06 or on a mesh if one was run. Spins and tensors are averaged over it, since the supercell and its k-point often have less symmetry than the defect. Where they split like nuclei by more than that, the group found is too low. A shell is the nuclei of one element that lie about as far from the defect's middle and whose principal values match within about 5% of the largest, by symmetry or by chance. Its values are their mean, and its place, neighbours and axis are those of one of them. Only the defect's own atoms, those with the most spin and the most strongly coupled are given, and none that lies nearly as close to the defect's image in the next cell. The values are for one frozen structure, whose spin can be gathered on fewer atoms than ESR finds. A real centre that hops or tunnels between like distortions shows their average, and one on another of the host's sites may differ.", "approximate_point_group": "C1", "shells": [{"nucleus": "¹⁴N", "count": 1, "role": "the defect's own and the one with the most spin in HSE06", "place_Å": "-0.85 0.82 1.11", "neighbours": "1 O at 1.34 Å and 2 Ga at 1.93 to 2.12 Å", "spin_on_each_atom": {"HSE06": 0.665, "DD-PBE0": 0.669, "r²SCAN": 0.66, "PBEsol": 0.601}, "spin_in_its_sphere_in_HSE06": {"s": 0.019, "p": 0.442}, "isotropic_a_MHz": {"HSE06": 31.2, "DD-PBE0": 31.8, "r²SCAN": 51.2, "PBEsol": 19.2}, "core's_part_of_a_in_HSE06_MHz": -34.7, "axial_b_MHz": {"HSE06": 34.5, "DD-PBE0": 34.7, "r²SCAN": 35.0, "PBEsol": 30.6}, "principal_values_in_HSE06_MHz": [100, -4.68, -2.02], "axis_of_b_in_HSE06": "0.59 0.07 0.80", "quadrupole_coupling_eQVzz/h_MHz": {"HSE06": -4.58, "DD-PBE0": -4.61, "r²SCAN": -4.58, "PBEsol": -4.13}, "η_in_HSE06": 0.87}, {"nucleus": "⁶⁹Ga", "count": 1, "role": "the defect's own", "place_Å": "0.18 -0.34 -0.33", "from_the_nearest_atom_with_the_most_spin_Å": 2.12, "neighbours": "5 O at 1.92 to 2.01 Å and 1 N at 2.12 Å", "spin_on_each_atom": {"HSE06": -0.003, "DD-PBE0": -0.003, "r²SCAN": -0.004, "PBEsol": -0.002}, "spin_in_its_sphere_in_HSE06": {"s": -0.003, "p": -0.004, "d": 0.001}, "isotropic_a_MHz": {"HSE06": -51.6, "DD-PBE0": -51.8, "r²SCAN": -58.1, "PBEsol": -46.3}, "axial_b_MHz": {"HSE06": -0.48, "DD-PBE0": -0.5, "r²SCAN": -0.59, "PBEsol": -0.33}, "principal_values_in_HSE06_MHz": [-52.5, -51.5, -50.6], "quadrupole_coupling_eQVzz/h_MHz": {"HSE06": -21.6, "DD-PBE0": -21.7, "r²SCAN": -20.7, "PBEsol": -20.3}, "η_in_HSE06": 0.16}, {"nucleus": "⁶⁹Ga", "count": 1, "place_Å": "-1.20 2.68 0.73", "from_the_nearest_atom_with_the_most_spin_Å": 1.93, "neighbours": "3 O at 1.83 to 1.88 Å and 1 N at 1.93 Å", "spin_on_each_atom": {"HSE06": 0.005, "DD-PBE0": 0.005, "r²SCAN": 0.003, "PBEsol": 0.009}, "spin_in_its_sphere_in_HSE06": {"s": -0.006, "p": -0.003, "d": 0.009}, "isotropic_a_MHz": {"HSE06": -109, "DD-PBE0": -110, "r²SCAN": -122, "PBEsol": -92.3}, "axial_b_MHz": {"HSE06": 5.98, "DD-PBE0": 5.99, "r²SCAN": 6.17, "PBEsol": 6.24}, "principal_values_in_HSE06_MHz": [-118, -112, -97.2], "axis_of_b_in_HSE06": "0.40 0.82 0.41", "quadrupole_coupling_eQVzz/h_MHz": {"HSE06": 37.1, "DD-PBE0": 37.2, "r²SCAN": 35.8, "PBEsol": 35.5}, "η_in_HSE06": 0.52}, {"nucleus": "¹⁷O", "count": 1, "place_Å": "-1.81 0.25 1.85", "from_the_nearest_atom_with_the_most_spin_Å": 1.34, "neighbours": "1 N at 1.34 Å and 1 Ga at 2.05 Å", "spin_on_each_atom": {"HSE06": 0.249, "DD-PBE0": 0.247, "r²SCAN": 0.244, "PBEsol": 0.263}, "spin_in_its_sphere_in_HSE06": {"s": 0.005, "p": 0.198}, "isotropic_a_MHz": {"HSE06": -27.2, "DD-PBE0": -27.8, "r²SCAN": -40.1, "PBEsol": -12.4}, "core's_part_of_a_in_HSE06_MHz": 35.8, "axial_b_MHz": {"HSE06": -44.2, "DD-PBE0": -44.0, "r²SCAN": -42.6, "PBEsol": -43.7}, "principal_values_in_HSE06_MHz": [-116, 18.5, 15.3], "axis_of_b_in_HSE06": "0.63 -0.02 0.77", "quadrupole_coupling_eQVzz/h_MHz": {"HSE06": -12.0, "DD-PBE0": -12.0, "r²SCAN": -12.0, "PBEsol": -11.0}, "η_in_HSE06": 0.54}, {"nucleus": "⁶⁹Ga", "count": 1, "place_Å": "-2.50 1.35 3.44", "from_the_nearest_atom_with_the_most_spin_Å": 2.9, "neighbours": "6 O at 1.93 to 2.05 Å", "spin_on_each_atom": {"HSE06": 0.004, "DD-PBE0": 0.004, "r²SCAN": 0.004, "PBEsol": 0.005}, "spin_in_its_sphere_in_HSE06": {"s": 0.001, "p": 0.001, "d": 0.002}, "isotropic_a_MHz": {"HSE06": 15.9, "DD-PBE0": 15.6, "r²SCAN": 17.6, "PBEsol": 22.1}, "axial_b_MHz": {"HSE06": 2.36, "DD-PBE0": 2.35, "r²SCAN": 2.4, "PBEsol": 2.66}, "principal_values_in_HSE06_MHz": [20.6, 13.6, 13.5], "axis_of_b_in_HSE06": "-0.54 0.58 0.61", "quadrupole_coupling_eQVzz/h_MHz": {"HSE06": -7.24, "DD-PBE0": -7.29, "r²SCAN": -6.84, "PBEsol": -6.75}, "η_in_HSE06": 0.65}, {"nucleus": "¹⁷O", "count": 1, "place_Å": "-1.58 -0.31 -1.14", "from_the_nearest_atom_with_the_most_spin_Å": 2.62, "neighbours": "3 Ga at 1.89 to 1.94 Å", "spin_on_each_atom": {"HSE06": 0.023, "DD-PBE0": 0.023, "r²SCAN": 0.027, "PBEsol": 0.031}, "spin_in_its_sphere_in_HSE06": {"s": 0.001, "p": 0.019}, "isotropic_a_MHz": {"HSE06": -11.6, "DD-PBE0": -11.7, "r²SCAN": -13.4, "PBEsol": -11.5}, "core's_part_of_a_in_HSE06_MHz": 3.0, "axial_b_MHz": {"HSE06": -4.16, "DD-PBE0": -4.11, "r²SCAN": -4.9, "PBEsol": -5.09}, "principal_values_in_HSE06_MHz": [-20.0, -7.57, -7.41], "axis_of_b_in_HSE06": "0.38 0.47 0.79", "quadrupole_coupling_eQVzz/h_MHz": {"HSE06": 3.05, "DD-PBE0": 3.05, "r²SCAN": 2.97, "PBEsol": 2.93}, "η_in_HSE06": 0.73}, {"nucleus": "⁶⁹Ga", "count": 1, "place_Å": "-4.39 -0.21 1.32", "from_the_nearest_atom_with_the_most_spin_Å": 3.69, "neighbours": "5 O at 1.89 to 2.05 Å", "spin_on_each_atom": {"HSE06": 0.006, "DD-PBE0": 0.006, "r²SCAN": 0.007, "PBEsol": 0.009}, "spin_in_its_sphere_in_HSE06": {"s": 0.001, "p": 0.002, "d": 0.001}, "isotropic_a_MHz": {"HSE06": 10.6, "DD-PBE0": 9.77, "r²SCAN": 19.3, "PBEsol": 31.7}, "axial_b_MHz": {"HSE06": 1.91, "DD-PBE0": 1.88, "r²SCAN": 2.15, "PBEsol": 2.64}, "principal_values_in_HSE06_MHz": [14.4, 8.79, 8.57], "axis_of_b_in_HSE06": "0.97 0.09 0.21", "quadrupole_coupling_eQVzz/h_MHz": {"HSE06": 22.9, "DD-PBE0": 23.0, "r²SCAN": 22.1, "PBEsol": 21.5}, "η_in_HSE06": 0.8}, {"nucleus": "⁶⁹Ga", "count": 1, "place_Å": "-1.24 -1.81 -2.24", "from_the_nearest_atom_with_the_most_spin_Å": 4.28, "neighbours": "6 O at 1.89 to 2.14 Å", "spin_on_each_atom": {"HSE06": 0.001, "DD-PBE0": 0.001, "r²SCAN": 0.002, "PBEsol": 0.002}, "spin_in_its_sphere_in_HSE06": {"p": 0.001, "d": 0.001}, "isotropic_a_MHz": {"HSE06": 7.41, "DD-PBE0": 7.19, "r²SCAN": 10.3, "PBEsol": 12.9}, "axial_b_MHz": {"HSE06": 1.04, "DD-PBE0": 1.03, "r²SCAN": 1.29, "PBEsol": 1.51}, "principal_values_in_HSE06_MHz": [9.5, 6.49, 6.24], "axis_of_b_in_HSE06": "-0.33 0.77 0.54", "quadrupole_coupling_eQVzz/h_MHz": {"HSE06": 26.6, "DD-PBE0": 26.8, "r²SCAN": 25.7, "PBEsol": 25.3}, "η_in_HSE06": 0.03}], "agreement_between_methods": {"about": "Each is against HSE06. The overlap is 1 − Σ|s − s′|/Σ(|s| + |s′|) over all atoms, and is 1 where their spins are the same. The counts and the mean are over the shells above that have a principal value of 5 MHz or more in HSE06, and the mean is of the changes' sizes, in the principal value whose axis lies nearest to that of HSE06's largest. DD-PBE0 has nearly HSE06's share of exact exchange in this host, so their agreement is little test.", "DD-PBE0": {"overlap_of_the_atoms'_spins": 1.0, "shells_with_the_same_sign_of_a": "8 of 8", "same_strongest_shell": true, "mean_change_in_the_largest_principal_value_percent": 2}, "r²SCAN": {"overlap_of_the_atoms'_spins": 0.99, "shells_with_the_same_sign_of_a": "8 of 8", "same_strongest_shell": true, "mean_change_in_the_largest_principal_value_percent": 22}, "PBEsol": {"overlap_of_the_atoms'_spins": 0.94, "shells_with_the_same_sign_of_a": "8 of 8", "same_strongest_shell": true, "mean_change_in_the_largest_principal_value_percent": 40}}, "host_crystal": {"space_group": "C2/m", "primitive_cell_Å": ["0.0000 3.0398 0.0000", "-1.3888 0.0000 5.6410", "6.1283 -1.5199 0.0022"], "supercell_matrix": [[-2, -2, -1], [-4, 1, 0], [1, -1, -2]], "nearest_image_Å": 12.6}, "run_times": ["a rough start in PBEsol or PBEsol+U, an HSE06 relaxation, and the couplings in HSE06 and then in the three other methods, in VASP (169 atoms): 11,806 s on 32 vCPUs (Intel Xeon)."]}